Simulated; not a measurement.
{"formula": "SrAs", "space_group": "P-6m2", "property": "dielectric response", "method": {"name": "r²SCAN perturbation theory for the field, and r²SCAN+rVV10 finite displacements for the vibrations, at 0 K", "program": "dft", "known_error": "In our tests against measurements, in r²SCAN, electronic permittivities of main-group and closed-shell compounds were typically 4% too high (65 crystals), and static ones under 20 were 4% off (85, mostly measured at room temperature)."}, "notes": ["The indices and the reflectance, at normal incidence, hold well below the gap and above the vibrations, and the polarisability is by Clausius and Mossotti's relation. A single permittivity is a mean over directions, and the single index and the reflectance follow from the mean electronic permittivity. The principal indices are listed lowest first, and the birefringence is their spread.", "Tensors have x along a and y in the plane of a and b, and a Born tensor is that of the atom at its site's listed position, with a row for each direction of the field. An element's sites are numbered in the structure's order.", "The listed frequencies are harmonic, at Γ and transverse, with each degenerate set given once. Stability away from Γ wasn't calculated.", "The static permittivity is for a cell that keeps its shape, so it leaves out any part from a piezoelectric strain."], "caution": "Some of these results are doubtful; see the notes after them.", "structure": {"cell": {"a": 4.836, "c": 6.056}, "sites": [["Sr", "1a", 0, 0, 0], ["Sr", "1d", "1/3", "2/3", 0.5], ["As", "2i", "2/3", "1/3", 0.2167]], "relaxed_in": "r²SCAN+rVV10", "starting_structure": "a calculated one from the Alexandria database"}, "values": {"static_permittivity": 12.4, "electronic_permittivity": 8.16, "ionic_permittivity": 4.28, "refractive_index": 2.86, "principal_refractive_indices": [2.445, 2.445, 3.541], "birefringence": 1.096, "reflectance_below_the_gap": 0.232, "electronic_polarisability_Å3_per_formula_unit": 10.3, "static_permittivity_tensor": [[9.38, 0, 0], [0, 9.38, 0], [0, 0, 18.6]], "electronic_permittivity_tensor": [[5.98, 0, 0], [0, 5.98, 0], [0, 0, 12.5]], "born_charges_e": [{"site": "Sr1", "mean": 1.68, "tensor": [[1.95, 0, 0], [0, 1.95, 0], [0, 0, 1.13]]}, {"site": "Sr2", "mean": 2.39, "tensor": [[2.14, 0, 0], [0, 2.14, 0], [0, 0, 2.9]]}, {"site": "As", "mean": -2.03, "tensor": [[-2.04, 0, 0], [0, -2.04, 0], [0, 0, -2.02]]}], "infrared_active_frequencies_cm-1": [116, 121, 149, 178], "permittivity_that_each_adds": [0.9, 2.01, 0.0, 1.37], "other_optical_frequencies_cm-1": [120, 174], "highest_polar_longitudinal_frequency_cm-1": 209}, "ground_state": {"method": "r²SCAN+rVV10", "program": "dft", "energy_above_hull_meV_per_atom": 31, "magnetic_order": "none"}, "notes_on_the_results": {"notes": ["The least direct gap is only 1.02 eV in r²SCAN+rVV10, whose gaps are usually too narrow, so the electronic permittivity and the figures that grow with it may be too large. In our tests r²SCAN's ε∞ was 7% above measurement in GaAs, but 29% in Cu₂O, whose band edge has d states.", "Of the 4.28 that the ions add to the mean permittivity, 2.01 comes from the vibration at 121 cm⁻¹ (kinetic energy 51% As and 49% Sr), 1.37 from that at 178 cm⁻¹ (56% Sr and 44% As) and 0.90 from that at 116 cm⁻¹ (90% Sr and 10% As). The polar vibrations' mean frequency, weighted by what each adds and taken over inverse squares, is 131 cm⁻¹.", "The lowest optical vibration's kinetic energy is 90% Sr and 10% As, and the highest one's 56% Sr and 44% As.", "With so narrow a gap the electronic permittivity can be far off.", "The remaining notes are on the crystal's structure and ground state.", "The crystal lies 31 meV per atom above another structure of this formula, one from the Materials Project in space group P-62m.", "In r²SCAN+rVV10, a gap as narrow as this crystal's is often half the real one, or less."]}, "run_times": {"this_property": ["r²SCAN+rVV10 finite-difference Γ-point phonons with their ground state (4 atoms, 245 k-points): 17 s on 16 vCPUs (Intel Xeon).", "r²SCAN DFPT permittivity and Born charges with their ground state (4 atoms, 245 k-points, 2,156-point k-mesh for the density and further k-points of its own for the field's response): 4.0 min on 4 vCPUs (Intel Xeon).", "Together these used 20 vCPU-minutes."]}}